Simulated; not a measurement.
{"formula": "Ba3TiNb2O9", "space_group": "P-3m1", "property": "relaxed structure and formation energy", "method": {"name": "r²SCAN+U (U = 1.4 eV on Ti)", "program": "dft", "known_error": "On oxides and halides with a U in our tests, it missed measured formation enthalpies by 0.03 eV per atom and volumes by 1% on average. Its competing phases and elements may have used any of our builds. Put on one zero, their energies agreed within 0.13 meV per atom in nine of ten, but about one magnetic run in fifty ended in another state."}, "notes": ["A learned potential took the relaxation's first steps, and DFT finished it. No distortion of lower symmetry was looked for, except any that an order of spins or orbitals brings, so the crystal may be unstable against one.", "The hull is built from a list of measured and predicted phases of these elements, in the same method. Most of those were relaxed by a learned potential and then loosely by DFT, which in a few left the potential's cell as it was.", "The energies of the metals with a U, and of O₂, F₂ and Cl₂, each have a shift that is fitted to measured formation enthalpies.", "The states at the Fermi level are averaged over about 0.1 eV.", "A label such as Ba1 counts that element's sites, in the structure's order.", "The formation energy is relative to bcc Ba, Ti's fitted energy, bcc Nb and O₂'s fitted energy.", "Our list of phases has no other structure of this formula, so none was compared.", "r²SCAN+U can choose the wrong magnetic order, or give one to a crystal that really has none."], "caution": "Some of these results are doubtful; see the notes after them.", "structure": {"cell": {"a": 5.754, "c": 7.051}, "sites": [["Ba", "1a", 0, 0, 0], ["Ba", "2d", "1/3", "2/3", 0.3358], ["Ti", "1b", 0, 0, 0.5], ["Nb", "2d", "1/3", "2/3", 0.8284], ["O", "3e", 0.5, 0, 0], ["O", "6i", 0.1664, 0.8336, 0.6663]], "relaxed_in": "r²SCAN+U (U = 1.4 eV on Ti)", "before_relaxation": {"source": "a calculated one from the Alexandria database", "space_group": "P-3m1", "cell": {"a": 5.82, "c": 7.13}, "sites": [["Ba", "1a", 0, 0, 0], ["Ba", "2d", "1/3", "2/3", 0.336], ["Ti", "1b", 0, 0, 0.5], ["Nb", "2d", "1/3", "2/3", 0.828], ["O", "3e", 0.5, 0, 0], ["O", "6i", 0.1655, 0.8345, 0.6649]]}}, "values": {"formation_energy_eV_per_atom": -3.284, "energy_above_hull_meV_per_atom": 0, "band_gap_eV": 0.0, "states_at_fermi_level_per_eV_per_atom": 0.22, "unenhanced_sommerfeld_coefficient_mJ_per_K2_per_mol_of_atoms": 0.52, "density_g_per_cm3": 6.49, "volume_Å3_per_atom": 13.48, "magnetic_order": "antiferromagnetic", "kind_of_order_is_decided_in_this_method": false, "net_moment_μB_per_formula_unit": 0.0, "dimensions_of_bonding": 3, "is_polar": false, "nearest_neighbours_Å": {"Nb–O": 2.02, "Ti–O": 2.03, "Ba–O": 2.86}, "neighbours": {"Ba1": "12 O at 2.88 Å [BaO₁₂ cuboctahedron]", "Ba2": "12 O (3 at 2.86, 6 at 2.88 and 3 at 2.89 Å) [BaO₁₂ cuboctahedron]", "Ti": "6 O at 2.03 Å [TiO₆ octahedron]", "Nb": "6 O (3 at 2.02 and 3 at 2.06 Å) [NbO₆ octahedron]", "O1": "2 Nb at 2.06 Å (180° apart) and 4 Ba (2 at 2.88 and 2 at 2.89 Å)", "O2": "1 Nb at 2.02 Å, 1 Ti at 2.03 Å (Nb–O–Ti 179°) and 4 Ba (1 at 2.86 and 3 at 2.88 Å)"}, "shortest_distances_of_other_pairs_Å": {"Ba–Nb": 3.47, "Ba–Ti": 3.52}, "lowest_mixture_of_other_formulas": [{"formula": "Ba2TiNbO6", "space_group": "Fm-3m", "share_of_atoms": 0.667, "formation_energy_eV_per_atom": -3.323, "structure_is_from": "Alexandria"}, {"formula": "BaNbO3", "space_group": "Pm-3m", "share_of_atoms": 0.333, "formation_energy_eV_per_atom": -3.205, "structure_is_from": "the Materials Project"}], "energy_above_that_mixture_meV_per_atom": -1}, "notes_on_the_results": {"notes": ["Through its 12 O, Ba1 shares faces with 6 Ba, 2 Ti and 6 Nb, and corners with 12 Ba. Through its 12 O, Ba2 shares faces with 6 Ba, 3 Ti and 5 Nb, and corners with 12 Ba. Through its 6 O, Ti shares faces with 8 Ba, and corners with 6 Nb. Through its 6 O, Nb shares faces with 8 Ba, and corners with 3 Ti and 3 Nb (Nb–O–Nb 180°).", "The relaxed crystal is itself among the listed phases, one from Alexandria.", "The magnetic order is undecided, since the lowest states are too close to rank with confidence.", "Occupations of the d shells' natural orbitals, out of 1 for each spin, with U = 1.4 eV on Ti: Ti, majority 0.32, 0.31, 0.28, 0.24 × 2 and minority 0.23 × 2, 0.17 × 3.", "The electrons with a U may settle in several states, and this is the lowest that a search found in this cell.", "Its Fermi level lies about 0.8 eV above a gap of about 2.7 eV, with 4 electrons between them for every 30 atoms.", "The crystal comes out as a metal with its U, which suits insulators: a U favours moments, and an order of charges or orbitals that would open a gap can be missed."]}, "run_times": {"relaxation_and_ground_state": ["The learned potential PET-MAD, first guess at the structure, which DFT may not use (15 atoms): 12 s on 4 vCPUs (Intel Xeon).", "r²SCAN+U single point, 8 runs: from 9 s (15 atoms, 144 k-points, light settings) to 30 s (15 atoms, 144 k-points, spin-polarised, light settings) on 4 vCPUs (AMD EPYC), summing to 2.4 min.", "r²SCAN+U single point, 7 runs: from 9 s (15 atoms, 525 k-points) to 38 s (30 atoms, 288 k-points, spin-polarised) on 16 vCPUs (AMD EPYC), summing to 2.0 min.", "r²SCAN+U search for the lowest filling of the orbitals, 2 runs (spin-polarised, light settings): 21 s (30 atoms, 8 k-points) and 2.2 min (15 atoms, 18 k-points) on 4 vCPUs (AMD EPYC).", "r²SCAN+U relaxation, 3 runs (spin-polarised): from 8 s (15 atoms, 243 k-points, 4 steps) to 71 s (30 atoms, 96 k-points, 6 steps) on 16 vCPUs (AMD EPYC), summing to 95 s.", "r²SCAN+U single point with band energies (30 atoms, 288 k-points, bands at 191 k-points, spin-polarised): 71 s on 16 vCPUs (AMD EPYC).", "Together these used 97 vCPU-minutes."]}}